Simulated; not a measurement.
{"formula": "Ca2SnSe3", "space_group": "P-3m1", "property": "band gap", "method": {"name": "HSE06, without phonons or spin–orbit coupling, but for the values that name the coupling", "program": "dft", "known_error": "In our tests on 150 semiconductors to which it gave 1 to 4 eV, HSE06 missed the measured gap by 0.3 eV on average, and was up to about 1 eV too narrow in ionic ones."}, "notes": ["The change that spin–orbit coupling makes to the gap is from HSE06 made self-consistent with it.", "In our tests on 16 gaps under 4 eV, HSE06 with the coupling was 0.2 eV narrower than measured on average, and it can be 1 eV narrower in an ionic crystal."], "values": {"band_gap_eV": 1.85, "gap_type": "direct", "valence_top_at": "A", "conduction_bottom_at": "A", "least_direct_gap_eV": 1.85, "band_gap_with_spin_orbit_eV": 1.79, "least_direct_gap_with_spin_orbit_eV": 1.79}, "structure": {"cell": {"a": 4.199, "c": 10.391}, "sites": [["Ca", "2d", "1/3", "2/3", 0.3366], ["Sn", "1a", 0, 0, 0], ["Se", "1b", 0, 0, 0.5], ["Se", "2d", "1/3", "2/3", 0.8265]], "relaxed_in": "r²SCAN+rVV10", "starting_structure": "a calculated one from the Open Quantum Materials Database"}, "ground_state": {"method": "r²SCAN+rVV10", "program": "dft", "energy_above_hull_meV_per_atom": 48, "band_gap_eV": 1.61, "band_gap_with_spin_orbit_eV": 1.55, "magnetic_order": "none"}, "run_times": {"this_property": ["HSE06 single point (6 atoms, 72 k-points): 10 s on 16 vCPUs (AMD EPYC).", "HSE06 single point with band energies (6 atoms, 36 k-points, bands at 1 k-point): 7 s on 16 vCPUs (AMD EPYC).", "HSE06+SOC single point with band energies (6 atoms, 36 k-points, bands at 1 k-point): 2.5 min on 16 vCPUs (Intel Xeon).", "Together these used 45 vCPU-minutes."]}}